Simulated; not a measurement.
{"series": "surface segregation, as the dopant changes (its sublattice: cation sites; crystal: InAs; face: (111)B-2×2; cover: none)", "what_changes": "the dopant", "about": "These values are gathered from the members' own records, and the series may have further members that aren't given here. A pair of members is compared in the methods that have both. The methods disagree on it if two put it in opposite orders, each by more than any stated margin, and it's otherwise too close to tell if one is within that margin. Signs are counted likewise. A percentage is null where the mean size is within the margin. Agreement between methods doesn't show that they're right.", "quantities": [{"quantity": "the segregation energy from a deep layer to the lowest site in the outermost layer of the atoms that it replaces, with any cover left in place, in eV", "methods_and_checks": ["Plane-wave PAW DFT on slabs in the DFT code, with no zero-point terms. The structures were relaxed with r²SCAN+rVV10, and any other method is a single point on those. This sort of step missed our check against measurements. Against 6 measured segregation enthalpies on Si(001) and Ge(001), r²SCAN+rVV10 was off by 0.29 eV on average (53% of their mean size), and too low in 4. On the same structures the error was 0.30 eV (53%) in HSE06-D3(BJ), 0.26 eV (47%) in rev-vdW-DF2, 0.28 eV (51%) in RPBE. Of 9 differences over 0.3 eV between those cases, r²SCAN+rVV10 had the right sign in 8, and was off by 0.39 eV (72%) on average. The references are all one laboratory's, from growth that may not have reached equilibrium, and no compound was checked. RPBE has no dispersion term, so can put a state that dispersion binds, as it does a large adsorbed molecule, far too high. The methods' agreement is therefore also counted without it. "], "members": [{"member": "Al", "r²SCAN+rVV10": -0.07, "HSE06-D3(BJ)": -0.12, "rev-vdW-DF2": -0.04, "RPBE": -0.09, "ωB97M-V": -0.1}, {"member": "Ga", "r²SCAN+rVV10": -0.15, "HSE06-D3(BJ)": -0.17, "rev-vdW-DF2": -0.12, "RPBE": -0.15, "ωB97M-V": -0.17}, {"member": "Si", "r²SCAN+rVV10": -0.34, "HSE06-D3(BJ)": -0.39, "rev-vdW-DF2": -0.29, "RPBE": -0.35}, {"member": "Zn", "r²SCAN+rVV10": 0.05, "HSE06-D3(BJ)": 0.05, "rev-vdW-DF2": 0.09, "RPBE": 0.06}], "agreement": {"margin": 0.03, "all methods but RPBE": {"on_each_member's_sign": {"agree": 4, "disagree": 0}, "on_each_pair's_order": {"agree": 6, "disagree": 0}}, "all methods": {"on_each_member's_sign": {"agree": 4, "disagree": 0}, "on_each_pair's_order": {"agree": 6, "disagree": 0}}, "HSE06-D3(BJ) against r²SCAN+rVV10": {"on_each_member's_sign": {"agree": 4, "disagree": 0}, "on_each_pair's_order": {"agree": 6, "disagree": 0}, "mean_difference": -0.03, "mean_absolute_difference_as_percent_of_the_mean_size": 19.7, "mean_absolute_difference_in_changes_between_members_as_percent_of_their_mean_size": 14.4}, "rev-vdW-DF2 against r²SCAN+rVV10": {"on_each_member's_sign": {"agree": 4, "disagree": 0}, "on_each_pair's_order": {"agree": 6, "disagree": 0}, "mean_difference": 0.0375, "mean_absolute_difference_as_percent_of_the_mean_size": 24.6, "mean_absolute_difference_in_changes_between_members_as_percent_of_their_mean_size": 5.6}, "ωB97M-V against r²SCAN+rVV10": {"on_each_member's_sign": {"agree": 2, "disagree": 0}, "on_each_pair's_order": {"agree": 1, "disagree": 0}, "mean_difference": -0.025, "mean_absolute_difference_as_percent_of_the_mean_size": 22.7, "mean_absolute_difference_in_changes_between_members_as_percent_of_their_mean_size": 12.5}, "RPBE against r²SCAN+rVV10": {"on_each_member's_sign": {"agree": 4, "disagree": 0}, "on_each_pair's_order": {"agree": 6, "disagree": 0}, "mean_difference": -0.005, "mean_absolute_difference_as_percent_of_the_mean_size": 6.6, "mean_absolute_difference_in_changes_between_members_as_percent_of_their_mean_size": 8.0}}}, {"quantity": "the segregation energy from a deep layer to the lowest site in the second outermost layer of the atoms that it replaces, with any cover left in place, in eV", "methods_and_checks": ["Plane-wave PAW DFT on slabs in the DFT code, with no zero-point terms. The structures were relaxed with r²SCAN+rVV10, and any other method is a single point on those. This sort of step missed our check against measurements. Against 6 measured segregation enthalpies on Si(001) and Ge(001), r²SCAN+rVV10 was off by 0.29 eV on average (53% of their mean size), and too low in 4. On the same structures the error was 0.30 eV (53%) in HSE06-D3(BJ), 0.26 eV (47%) in rev-vdW-DF2, 0.28 eV (51%) in RPBE. Of 9 differences over 0.3 eV between those cases, r²SCAN+rVV10 had the right sign in 8, and was off by 0.39 eV (72%) on average. The references are all one laboratory's, from growth that may not have reached equilibrium, and no compound was checked. RPBE has no dispersion term, so can put a state that dispersion binds, as it does a large adsorbed molecule, far too high. The methods' agreement is therefore also counted without it. "], "members": [{"member": "Al", "r²SCAN+rVV10": 0.09, "HSE06-D3(BJ)": 0.09, "rev-vdW-DF2": 0.08, "RPBE": 0.06, "ωB97M-V": 0.09}, {"member": "Ga", "r²SCAN+rVV10": 0.09, "HSE06-D3(BJ)": 0.09, "rev-vdW-DF2": 0.08, "RPBE": 0.06, "ωB97M-V": 0.1}, {"member": "Si", "r²SCAN+rVV10": 0.13, "HSE06-D3(BJ)": 0.14, "rev-vdW-DF2": 0.12, "RPBE": 0.08}, {"member": "Zn", "r²SCAN+rVV10": 0.05, "HSE06-D3(BJ)": 0.04, "rev-vdW-DF2": 0.05, "RPBE": 0.04}], "agreement": {"margin": 0.03, "all methods but RPBE": {"on_each_member's_sign": {"agree": 4, "disagree": 0}, "on_each_pair's_order": {"agree": 3, "disagree": 0, "too_close_to_tell": 3}}, "all methods": {"on_each_member's_sign": {"agree": 4, "disagree": 0}, "on_each_pair's_order": {"agree": 1, "disagree": 0, "too_close_to_tell": 5}}, "HSE06-D3(BJ) against r²SCAN+rVV10": {"on_each_member's_sign": {"agree": 4, "disagree": 0}, "on_each_pair's_order": {"agree": 5, "disagree": 0, "too_close_to_tell": 1}, "mean_difference": 0.0, "mean_absolute_difference_as_percent_of_the_mean_size": 5.6, "mean_absolute_difference_in_changes_between_members_as_percent_of_their_mean_size": 25.0}, "rev-vdW-DF2 against r²SCAN+rVV10": {"on_each_member's_sign": {"agree": 4, "disagree": 0}, "on_each_pair's_order": {"agree": 3, "disagree": 0, "too_close_to_tell": 3}, "mean_difference": -0.0075, "mean_absolute_difference_as_percent_of_the_mean_size": 8.3, "mean_absolute_difference_in_changes_between_members_as_percent_of_their_mean_size": 12.5}, "ωB97M-V against r²SCAN+rVV10": {"on_each_member's_sign": {"agree": 2, "disagree": 0}, "on_each_pair's_order": {"agree": 0, "disagree": 0, "too_close_to_tell": 1}, "mean_difference": 0.005, "mean_absolute_difference_as_percent_of_the_mean_size": 5.6, "mean_absolute_difference_in_changes_between_members_as_percent_of_their_mean_size": null}, "RPBE against r²SCAN+rVV10": {"on_each_member's_sign": {"agree": 4, "disagree": 0}, "on_each_pair's_order": {"agree": 1, "disagree": 0, "too_close_to_tell": 5}, "mean_difference": -0.03, "mean_absolute_difference_as_percent_of_the_mean_size": 33.3, "mean_absolute_difference_in_changes_between_members_as_percent_of_their_mean_size": 50.0}}}]}